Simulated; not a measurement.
{"series": "Reduction of M(V) with 1 × fluoride, at a net charge of −1, to M(IV), with no proton", "what_changes": "the element M", "about": "These values are gathered from the members' own records, and the series may have further members that aren't given here. A pair of members is compared in the methods that have both. The methods disagree on it if two put it in opposite orders, each by more than any stated margin, and it's otherwise too close to tell if one is within that margin. Signs are counted likewise. A percentage is null where the mean size is within the margin. Agreement between methods doesn't show that they're right.", "quantities": [{"quantity": "standard potential against the hydrogen electrode, in V, with 12 outer waters", "methods_and_checks": ["Single points in def2-TZVPD and SMD water, with any CCSD(T) in a local approximation (DLPNO) and near its basis limit, on B3LYP-D4's structures and vibrations of the lowest forms that a learned potential proposed, at 25 °C. Any CCSD(T) has ωB97M-V's outer waters. All methods share their arrangements, which scatter by about 6 kJ/mol a solute, so small differences between members may be chance. Against 76 potentials that were measured, or follow from measured constants, ωB97M-V's values with 12 outer waters were 0.20 V off on average (34% of their mean size), with a mean error of +0.12. The other methods' average misses were: PBE0-D3(BJ) 0.19, r²SCAN-D4 0.31, CCSD(T) 0.08 (on 12). Between like-charged cases that differ only in the ion or the ligand, the 104 changes were off by 35% of their measured mean size, and 96% of the 83 of 0.2 V or more had the right sign. Within one oxidation state, the 46 changes were off by 14% of their measured mean size, and 100% of the 35 of 0.2 V or more had the right sign. The check of ωB97M-V, whose marks were 0.3 V, 50% and 85%, was passed."], "members": [{"member": "V", "note": "[VO₂F(OH)]⁻ + H₂O + e⁻ ⇌ [VOF(OH)₃]²⁻.", "ωB97M-V": 0.26, "PBE0-D3(BJ)": 0.04, "r²SCAN-D4": -0.31}, {"member": "Mo", "note": "[MoOF(OH)₃(H₂O)]⁻ + e⁻ ⇌ [MoF(OH)₅]²⁻.", "ωB97M-V": -0.85, "PBE0-D3(BJ)": -0.83, "r²SCAN-D4": -1.09}, {"member": "W", "note": "[WOF(OH)₃]⁻ + H₂O + e⁻ ⇌ [WF(OH)₅]²⁻.", "ωB97M-V": -1.28, "PBE0-D3(BJ)": -1.43, "r²SCAN-D4": -1.53}], "agreement": {"margin": 0.05, "all methods": {"on_each_member's_sign": {"agree": 2, "disagree": 1}, "on_each_pair's_order": {"agree": 3, "disagree": 0}}, "PBE0-D3(BJ) against ωB97M-V": {"on_each_member's_sign": {"agree": 2, "disagree": 0, "too_close_to_tell": 1}, "on_each_pair's_order": {"agree": 3, "disagree": 0}, "mean_difference": -0.117, "mean_absolute_difference_as_percent_of_the_mean_size": 16.3, "mean_absolute_difference_in_changes_between_members_as_percent_of_their_mean_size": 15.6}, "r²SCAN-D4 against ωB97M-V": {"on_each_member's_sign": {"agree": 2, "disagree": 1}, "on_each_pair's_order": {"agree": 3, "disagree": 0}, "mean_difference": -0.353, "mean_absolute_difference_as_percent_of_the_mean_size": 44.4, "mean_absolute_difference_in_changes_between_members_as_percent_of_their_mean_size": 21.4}}}, {"quantity": "standard potential against the hydrogen electrode, in V, with no outer waters", "methods_and_checks": ["Single points in def2-TZVPD and SMD water, with any CCSD(T) in a local approximation (DLPNO) and near its basis limit, on B3LYP-D4's structures and vibrations of the lowest forms that a learned potential proposed, at 25 °C. Each species' form was chosen by ωB97M-V, allowing for outer waters, and so needn't be its lowest without them, or in another method. Against 76 potentials that were measured, or follow from measured constants, ωB97M-V's values with no outer waters were 0.47 V off on average (83% of their mean size), with a mean error of +0.43. The other methods' average misses were: PBE0-D3(BJ) 0.36, r²SCAN-D4 0.27, LC-ωPBE-D3(BJ) 0.44, CCSD(T) 0.29 (on 12). Between like-charged cases that differ only in the ion or the ligand, the 104 changes were off by 29% of their measured mean size, and 99% of the 83 of 0.2 V or more had the right sign. Within one oxidation state, the 46 changes were off by 18% of their measured mean size, and 100% of the 35 of 0.2 V or more had the right sign. The check of ωB97M-V, whose marks were 0.3 V, 50% and 85%, was missed."], "members": [{"member": "V", "note": "[VO₂F(OH)]⁻ + H₂O + e⁻ ⇌ [VOF(OH)₃]²⁻.", "ωB97M-V": -0.22, "PBE0-D3(BJ)": -0.58, "r²SCAN-D4": -0.97, "LC-ωPBE-D3(BJ)": -0.45}, {"member": "Mo", "note": "[MoOF(OH)₃(H₂O)]⁻ + e⁻ ⇌ [MoF(OH)₅]²⁻.", "ωB97M-V": -1.13, "PBE0-D3(BJ)": -1.43, "r²SCAN-D4": -1.63, "LC-ωPBE-D3(BJ)": -1.24}, {"member": "W", "note": "[WOF(OH)₃]⁻ + H₂O + e⁻ ⇌ [WF(OH)₅]²⁻.", "ωB97M-V": -1.77, "PBE0-D3(BJ)": -2.09, "r²SCAN-D4": -2.19, "LC-ωPBE-D3(BJ)": -1.9}], "agreement": {"margin": 0.05, "all methods": {"on_each_member's_sign": {"agree": 3, "disagree": 0}, "on_each_pair's_order": {"agree": 3, "disagree": 0}}, "PBE0-D3(BJ) against ωB97M-V": {"on_each_member's_sign": {"agree": 3, "disagree": 0}, "on_each_pair's_order": {"agree": 3, "disagree": 0}, "mean_difference": -0.327, "mean_absolute_difference_as_percent_of_the_mean_size": 31.4, "mean_absolute_difference_in_changes_between_members_as_percent_of_their_mean_size": 3.9}, "r²SCAN-D4 against ωB97M-V": {"on_each_member's_sign": {"agree": 3, "disagree": 0}, "on_each_pair's_order": {"agree": 3, "disagree": 0}, "mean_difference": -0.557, "mean_absolute_difference_as_percent_of_the_mean_size": 53.5, "mean_absolute_difference_in_changes_between_members_as_percent_of_their_mean_size": 21.3}, "LC-ωPBE-D3(BJ) against ωB97M-V": {"on_each_member's_sign": {"agree": 3, "disagree": 0}, "on_each_pair's_order": {"agree": 3, "disagree": 0}, "mean_difference": -0.157, "mean_absolute_difference_as_percent_of_the_mean_size": 15.1, "mean_absolute_difference_in_changes_between_members_as_percent_of_their_mean_size": 7.7}}}]}